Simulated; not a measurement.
{"formula": "Tl3CdNi2F9", "space_group": "P-3m1", "property": "altermagnetism and spin splitting", "method": {"name": "r²SCAN+U (U = 2.4 eV on Ni)", "program": "dft", "known_error": "Its classing of a given order agreed with a second analysis for all 137 antiferromagnets in our tests, so it is as sure as the calculated order and structure."}, "notes": ["In the calculated order, spins are opposed in all of the Ni–Ni pairs at 4.10 Å and in none at 5.91 Å. The real crystal's pattern can be another.", "The values leave out spin–orbit coupling.", "The remaining notes are on the crystal's structure and ground state.", "In our tests on five chlorides and bromides, the gap in r²SCAN with a U was up to 1.5 eV too narrow. We have tested no fluoride, whose gap may be several eV too narrow.", "r²SCAN+U can choose the wrong magnetic order, or give one to a crystal that really has none."], "values": {"is_altermagnet": false, "largest_spin_moment_within_a_sphere_μB": 1.75}, "structure": {"cell": {"a": 5.909, "c": 7.281}, "sites": [["Tl", "1a", 0, 0, 0], ["Tl", "2d", "1/3", "2/3", 0.3276], ["Cd", "1b", 0, 0, 0.5], ["Ni", "2d", "1/3", "2/3", 0.8439], ["F", "3e", 0.5, 0, 0], ["F", "6i", 0.1747, 0.8253, 0.6815]], "relaxed_in": "r²SCAN+U (U = 2.4 eV on Ni)", "starting_structure": "a calculated one from the Alexandria database"}, "ground_state": {"method": "r²SCAN+U", "program": "dft", "energy_above_hull_meV_per_atom": 0, "magnetic_order": "antiferromagnetic"}, "notes_on_the_results": {"notes": ["It isn't an altermagnet, since an inversion takes one spin's atoms to the other's, which makes the two spins' bands the same at every k-point. None of the orders that were searched is one."]}}